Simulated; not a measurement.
{"formula": "Y2Pd3Sn5", "space_group": "Cmc2_1", "property": "relaxed structure and formation energy", "method": {"name": "r²SCAN", "program": "dft", "known_error": "On alloys and other crystals with few anions or none in our tests, it missed measured formation enthalpies by 0.05 eV per atom and volumes by 1.5% on average. Its competing phases and elements may have used any of our builds. Put on one zero, their energies agreed within 0.13 meV per atom in nine of ten, but about one magnetic run in fifty ended in another state."}, "notes": ["A learned potential took the relaxation's first steps, and DFT finished it. No distortion of lower symmetry was looked for, except any that an order of spins or orbitals brings, so the crystal may be unstable against one.", "The values with spin–orbit coupling rest on a further run, with no atom moved. All the others leave it out.", "The hull is built from a list of measured and predicted phases of these elements, in the same method. Most of those were relaxed by a learned potential and then loosely by DFT, which in a few left the potential's cell as it was.", "In our tests the cohesive energies of 22 transition metals missed by 0.4 eV per atom on average, and a compound carries its elements' errors in proportion.", "The states at the Fermi level are averaged over about 0.1 eV.", "A label such as Y1 counts that element's sites, in the structure's order.", "The formation energy is relative to hcp Y (ferromagnetic in r²SCAN, unlike the real metal; the moments lower that metal by about 40 meV per Y atom), fcc Pd (ferromagnetic in r²SCAN, unlike the real metal; the moments lower that metal by about 10 meV per Pd atom) and grey Sn.", "Our list of phases has no other structure of this formula, so none was compared.", "r²SCAN puts grey tin, the reference for Sn, about 0.1 eV per atom too far below white tin, the metal (against the real difference in Mehl et al., arXiv:2010.07168). So a metal's formation energy can be about 0.1 eV too high for each Sn atom, as our fit to measured intermetallics also finds, with a wide scatter. That changes its energy above the hull only where elemental Sn is a competing phase."], "values": {"formation_energy_eV_per_atom": -0.691, "energy_above_hull_meV_per_atom": 10, "cohesive_energy_eV_per_atom": 4.38, "band_gap_eV": 0.0, "states_at_fermi_level_per_eV_per_atom": 0.42, "unenhanced_sommerfeld_coefficient_mJ_per_K2_per_mol_of_atoms": 0.98, "density_g_per_cm3": 8.25, "volume_Å3_per_atom": 21.95, "magnetic_order": "none", "formation_energy_with_spin_orbit_eV_per_atom": -0.688, "band_gap_with_spin_orbit_eV": 0.0, "states_at_fermi_level_with_spin_orbit_per_eV_per_atom": 0.41, "dimensions_of_bonding": 3, "is_polar": true, "nearest_neighbours_Å": {"Pd–Sn": 2.65, "Y–Pd": 2.88, "Y–Sn": 3.17}, "neighbours": {"Y1": "5 Pd (1 at 2.88, 2 at 3.12 and 2 at 3.41 Å) and 8 Sn at 3.17 to 3.42 Å", "Y2": "10 Sn at 3.18 to 3.82 Å and 6 Pd at 3.34 to 3.74 Å [1 more Sn at 4.11 Å]", "Pd1": "6 Sn at 2.67 to 2.93 Å and 3 Y (1 at 2.88 and 2 at 3.34 Å)", "Pd2": "7 Sn at 2.71 to 2.84 Å and 2 Y at 3.57 Å", "Pd3": "5 Sn at 2.65 to 2.84 Å and 4 Y (2 at 3.12 and 2 at 3.41 Å)", "Sn1": "3 Pd (2 at 2.65 and 1 at 2.74 Å), 4 Y (2 at 3.20, 1 at 3.31 and 1 at 3.35 Å) and 1 Sn at 3.20 Å", "Sn2": "4 Pd (1 at 2.67, 2 at 2.82 and 1 at 2.84 Å), 5 Sn (1 at 3.14, 2 at 3.22 and 2 at 3.43 Å) and 3 Y (2 at 3.28 and 1 at 3.57 Å)", "Sn3": "3 Pd (2 at 2.71 and 1 at 2.80 Å), 4 Sn (1 at 3.14, 1 at 3.20 and 2 at 3.22 Å) and 3 Y (2 at 3.18 and 1 at 3.48 Å)", "Sn4": "4 Pd (1 at 2.76, 1 at 2.78 and 2 at 2.93 Å), 7 Sn at 3.07 to 3.81 Å and 3 Y (2 at 3.37 and 1 at 3.82 Å) [1 more Y at 4.11 Å]", "Sn5": "4 Pd (1 at 2.73, 2 at 2.77 and 1 at 2.84 Å), 3 Sn (1 at 3.07 and 2 at 3.37 Å) and 5 Y (2 at 3.17, 2 at 3.42 and 1 at 3.49 Å)"}, "shortest_distances_of_other_pairs_Å": {"Y–Y": 3.9}, "lowest_mixture_of_other_formulas": [{"formula": "YPdSn2", "space_group": "Pnma", "share_of_atoms": 0.8, "formation_energy_eV_per_atom": -0.751, "structure_is_from": "Alexandria"}, {"formula": "PdSn", "space_group": "Pnma", "share_of_atoms": 0.2, "formation_energy_eV_per_atom": -0.503, "structure_is_from": "the Materials Project"}], "energy_above_that_mixture_meV_per_atom": 10}, "structure": {"cell": {"a": 4.495, "b": 26.439, "c": 7.387}, "sites": [["Y", "4a", 0, 0.0236, 0], ["Y", "4a", 0, 0.3272, 0.0116], ["Pd", "4a", 0, 0.105, 0.7406], ["Pd", "4a", 0, 0.2777, 0.5378], ["Pd", "4a", 0, 0.4496, 0.7765], ["Sn", "4a", 0, 0.0965, 0.3706], ["Sn", "4a", 0, 0.2036, 0.8164], ["Sn", "4a", 0, 0.212, 0.2403], ["Sn", "4a", 0, 0.3814, 0.4908], ["Sn", "4a", 0, 0.4523, 0.1613]], "relaxed_in": "r²SCAN", "before_relaxation": {"source": "a calculated one from the Alexandria database", "space_group": "Cmc2_1", "cell": {"a": 4.505, "b": 26.699, "c": 7.435}, "sites": [["Y", "4a", 0, 0.0235, 0], ["Y", "4a", 0, 0.3269, 0.019], ["Pd", "4a", 0, 0.1052, 0.7409], ["Pd", "4a", 0, 0.2769, 0.5402], ["Pd", "4a", 0, 0.4505, 0.7788], ["Sn", "4a", 0, 0.0969, 0.3705], ["Sn", "4a", 0, 0.2038, 0.819], ["Sn", "4a", 0, 0.2107, 0.2446], ["Sn", "4a", 0, 0.3809, 0.4959], ["Sn", "4a", 0, 0.4522, 0.1624]]}}, "notes_on_the_results": {"notes": ["The relaxed crystal is itself among the listed phases, one from Alexandria.", "No lower state came from starting with parallel spins."]}, "run_times": {"relaxation_and_ground_state": ["The learned potential PET-MAD, first guess at the structure, which DFT may not use (20 atoms): 10 s on 4 vCPUs (AMD EPYC).", "r²SCAN single point, 5 runs (20 atoms): from 31 s (80 k-points, light settings) to 2.5 min (288 k-points) on 4 vCPUs, summing to 6.8 min.", "r²SCAN relaxation (20 atoms, 135 k-points, 6 steps): 2.6 min on 4 vCPUs (Intel Xeon 6975P-C).", "r²SCAN single point with band energies (20 atoms, 120 k-points, bands at 123 k-points): 67 s on 16 vCPUs (AMD EPYC).", "r²SCAN single point with density of states (20 atoms, 80 k-points, 640-point k-mesh for the density of states): 57 s on 16 vCPUs (AMD EPYC).", "r²SCAN+SOC single point with density of states (20 atoms, 80 k-points, 640-point k-mesh for the density of states): 3.3 min on 16 vCPUs (AMD EPYC).", "Together these used 2.1 vCPU-hours."]}}